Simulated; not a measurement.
{"material": "amorphous SiO₂/largely crystalline HfO₂ with an oxide layer of 75% Al and 25% Eu", "family": "dipole layers between amorphous silica and largely crystalline hafnia", "design": {"dopant": "Eu", "codopant": "Al", "share": 75}, "added_cations_1e14_per_cm2": {"Al": 5.44, "Eu": 1.81}, "method": "Learned potentials made this structure. NEP89 quenched the two films, and PET-MAD relaxed them, and then, with every mass set to 25 u, melted the middle of the stack at 5000 K, held it at 3200 K for 4.5 ps, cooled it to 1400 K in 9 ps and then to 100 K, and relaxed it. r²SCAN in VASP at 420 eV (PAW, Γ point, dipole correction) then relaxed it for up to 12 steps, towards 0.12 eV/Å. Atoms tagged 0 stayed where the potentials put them, and those tagged 2 moved as one body. A threshold shift is the vacuum step of a blank, which is the same stack with a layer of HfO₂, less this stack's. The learned potential is poor for open 4f shells, so it melted Y in place of Eu, and only the DFT relaxation tells the two apart. There Eu is trivalent, with its 4f electrons held in the core, so their levels are left out of the gap. Our DFT code has no PAW file of Eu, Gd or Yb with 4f in the core, so VASP calculated these cells. The undoped ones are our DFT code's.", "check_against_measurements": "This method missed its check: for six elements, differences between mean shifts were 0.32 V off, where 0.25 was allowed and predicting no change gives 0.44. That supports a large change's direction, and not its size. The other quantities are unchecked. Measured with Al alone, in other stacks: +40 mV for each 10¹⁴/cm² (Suarez-Segovia et al., IEEE Electron Device Letters), and +0.12 V for 0.56 nm of its oxide (Zheng et al., IEEE Transactions on Electron Devices, 2022). No measured shift was compared for Eu.", "limits": "There is no silicon channel, gate metal or fixed charge, and the layer was put at the interface by hand. The potentials have no explicit long-range electrostatics. PET-MAD's energies favour large dipoles more than r²SCAN's do, so it probably exaggerates differences between layers. The slab's free faces can set its gap. The melt's height is fixed by an assumed volume for each oxide, which the added thickness mostly repeats.", "note": "This is one small glass. Its step scatters from glass to glass by 0.6 to 1.2 V, depending on the layer, so only the mean of many is a prediction. A state's shares are of its weight inside VASP's PAW spheres, and another division would give other shares.", "zero_of_the_shifts": "The blank only adds HfO₂ to HfO₂, which should shift nothing, yet its vacuum step lies 0.26 ± 0.05 V from that of the stack with no layer, for an unknown cause. So the zero of these shifts is unsure by about that much, and those from the blank were mostly more negative than the measured ones.", "threshold_shift_of_all_cells_V": {"mean": 0.061, "standard_error": 0.088, "cells": 125, "mean_from_the_stack_with_no_layer": 0.329}, "r2SCAN": {"vacuum_step_hafnia_less_silica_eV": -0.291, "slab_gap_eV": 4.142, "highest_filled_state_shares": {"O": 0.92, "Si": 0.0, "Hf": 0.07, "Al": 0.0, "Eu": 0.0}, "lowest_empty_state_shares": {"O": 0.4, "Si": 0.15, "Hf": 0.38, "Al": 0.03, "Eu": 0.04}, "threshold_shift_V": -1.21, "largest_force_left_eV_per_angstrom": 0.32, "dopants": {"Al": {"effective_coordination_number": 4.2, "oxygen_bond_angstrom": 1.798, "share_of_its_oxygens_on_Si": 0.48, "share_of_its_oxygens_on_Hf": 0.62}, "Eu": {"effective_coordination_number": 5.39, "oxygen_bond_angstrom": 2.29, "share_of_its_oxygens_on_Si": 0.67, "share_of_its_oxygens_on_Hf": 0.42}}, "Si_O_Si_bridges": 41, "oxygens_on_one_Si": 15, "O_O_bonds": 0}, "structure_from_the_learned_potentials": {"cell_angstrom": [10.5, 10.5, 29.0], "elements": "O Si O O O O Si O O O Si O O O Si O O Si O Si O Si O O O Si O Si Si O Si Si O O O O Si O O O O O Si O O O O O Si Si Si Si O O O O O O O O Si O O Si Si Si O O Si O Si O O Hf O Hf Hf Hf Hf O Hf O Hf Hf O O Hf O Hf O Hf O Hf O O Hf O O O Hf O Hf O O O O O O O O O O Hf O O O O O O O O O O O Hf Hf Hf O Hf O O Hf O O O O Hf O Hf O Hf O O O O O O O Al Al O O Al O O Al O Eu O O Eu O Al Al", "tags": "01010000100110100100010101110100001000111101111011010101101111101001001111221122122112121211222211111221222112212122211112221221111212111222212111111111111111111111", "positions_angstrom": [[2.121, 7.28, 5.367], [5.918, 8.904, 10.049], [10.264, 1.556, 8.102], [4.861, 2.555, 14.785], [2.691, 8.242, 7.856], [8.355, 8.876, 6.921], [4.831, 10.38, 6.25], [0.05, 10.174, 6.141], [8.148, 5.841, 10.4], [6.27, 8.581, 8.489], [0.687, 0.964, 6.878], [4.262, 8.992, 10.548], [1.408, 2.521, 10.064], [10.127, 7.461, 5.738], [2.949, 7.875, 10.98], [0.096, 8.623, 8.154], [5.405, 4.219, 6.516], [4.572, 5.219, 10.195], [1.073, 3.748, 7.706], [0.381, 2.865, 8.861], [3.674, 9.359, 5.672], [0.367, 4.353, 13.091], [3.021, 3.514, 5.844], [6.453, 7.693, 10.941], [0.8, 4.905, 5.383], [6.95, 6.267, 11.453], [7.115, 9.49, 13.447], [3.695, 7.257, 14.015], [0.868, 6.426, 5.95], [5.772, 5.154, 11.269], [1.425, 3.586, 6.131], [3.498, 0.993, 8.473], [4.831, 1.484, 5.776], [4.603, 10.494, 7.843], [8.126, 3.456, 11.457], [6.742, 6.724, 6.759], [9.913, 8.779, 6.691], [4.023, 2.496, 8.075], [3.55, 0.873, 10.031], [1.721, 3.824, 12.379], [9.601, 10.471, 13.871], [10.092, 5.099, 11.894], [6.857, 8.356, 7.003], [3.655, 3.87, 10.543], [2.781, 7.332, 12.59], [9.739, 3.839, 9.487], [6.536, 10.268, 10.657], [1.055, 6.288, 7.569], [2.466, 2.977, 11.217], [8.628, 9.168, 13.892], [1.317, 7.613, 8.459], [9.353, 8.3, 16.666], [0.813, 2.128, 5.728], [1.339, 5.474, 17.188], [2.126, 0.716, 7.621], [2.066, 2.494, 14.863], [7.242, 1.652, 13.141], [6.137, 9.443, 6.007], [7.375, 6.299, 12.982], [1.56, 7.641, 10.069], [3.473, 0.091, 11.433], [8.248, 8.779, 15.524], [2.779, 1.6, 12.133], [5.452, 5.758, 7.13], [8.093, 3.043, 12.99], [3.242, 7.932, 6.338], [4.287, 6.706, 6.523], [4.688, 0.274, 12.576], [4.372, 2.923, 6.532], [5.309, 5.519, 8.736], [9.071, 4.584, 10.736], [3.696, 6.528, 10.404], [9.107, 1.535, 18.732], [7.474, 0.977, 17.597], [2.602, 3.349, 21.612], [4.353, 4.763, 22.098], [9.877, 3.397, 19.471], [0.352, 1.385, 14.572], [4.352, 10.01, 22.112], [6.107, 5.875, 21.818], [6.12, 8.865, 19.452], [9.601, 3.345, 21.616], [0.852, 4.76, 22.098], [2.532, 8.726, 19.462], [7.655, 2.663, 16.353], [2.602, 0.623, 21.816], [2.43, 5.427, 18.923], [4.351, 8.636, 23.583], [0.483, 0.689, 18.175], [7.849, 3.388, 23.571], [5.974, 9.101, 15.553], [4.157, 10.348, 15.526], [9.603, 2.094, 23.2], [2.602, 8.597, 21.628], [4.349, 3.391, 23.569], [0.854, 10.009, 22.112], [0.688, 9.881, 19.891], [4.551, 8.234, 16.816], [9.539, 4.403, 17.768], [3.538, 1.242, 14.236], [9.614, 9.535, 17.714], [7.854, 4.761, 22.101], [0.852, 6.195, 23.629], [0.018, 7.582, 15.841], [4.353, 0.952, 23.628], [6.1, 3.351, 21.614], [6.1, 8.598, 21.628], [0.828, 4.712, 20.002], [7.913, 4.253, 19.999], [0.853, 0.951, 23.63], [0.855, 3.389, 23.569], [4.946, 8.236, 13.992], [2.603, 7.342, 23.207], [10.395, 1.266, 16.375], [7.858, 6.195, 23.632], [9.602, 0.618, 21.82], [6.105, 0.623, 21.818], [3.785, 4.922, 17.385], [4.31, 9.67, 19.936], [9.765, 2.992, 13.439], [0.981, 7.34, 19.463], [9.604, 5.873, 21.814], [9.601, 8.594, 21.627], [4.353, 6.196, 23.627], [6.057, 3.718, 19.461], [7.851, 10.008, 22.114], [6.103, 2.099, 23.199], [8.67, 5.408, 15.7], [5.225, 6.349, 17.398], [6.223, 7.032, 18.963], [3.927, 5.745, 14.428], [2.604, 2.099, 23.197], [6.176, 1.898, 18.711], [2.601, 5.875, 21.813], [1.057, 2.339, 18.914], [6.63, 9.612, 17.638], [9.758, 8.366, 19.529], [7.853, 0.95, 23.633], [9.604, 7.341, 23.207], [0.853, 8.636, 23.583], [6.104, 7.344, 23.209], [3.491, 7.115, 18.854], [7.848, 8.635, 23.585], [6.702, 0.57, 15.631], [2.289, 9.491, 11.672], [7.963, 9.478, 19.992], [0.701, 5.073, 14.45], [4.302, 4.621, 19.93], [8.022, 4.278, 16.922], [10.178, 5.865, 16.694], [1.752, 10.496, 14.345], [6.494, 4.675, 17.683], [3.109, 9.13, 16.275], [9.124, 7.156, 17.843], [6.372, 6.736, 15.741], [6.562, 2.233, 14.974], [2.137, 9.724, 17.647], [1.01, 8.566, 13.557], [2.563, 7.956, 15.042], [9.478, 8.048, 13.18], [2.614, 4.533, 15.562], [7.243, 3.886, 14.098], [7.321, 5.75, 14.594], [6.47, 0.184, 12.344]]}, "structure_after_r2SCAN": {"cell_angstrom": [10.5, 10.5, 29.0], "elements": "O Si O O O O Si O O O Si O O O Si O O Si O Si O Si O O O Si O Si Si O Si Si O O O O Si O O O O O Si O O O O O Si Si Si Si O O O O O O O O Si O O Si Si Si O O Si O Si O O Hf O Hf Hf Hf Hf O Hf O Hf Hf O O Hf O Hf O Hf O Hf O O Hf O O O Hf O Hf O O O O O O O O O O Hf O O O O O O O O O O O Hf Hf Hf O Hf O O Hf O O O O Hf O Hf O Hf O O O O O O O Al Al O O Al O O Al O Eu O O Eu O Al Al", "tags": "01010000100110100100010101110100001000111101111011010101101111101001001111221122122112121211222211111221222112212122211112221221111212111222212111111111111111111111", "positions_angstrom": [[2.121, 7.28, 5.367], [5.917, 8.857, 10.038], [10.264, 1.556, 8.102], [4.79, 2.337, 14.763], [2.691, 8.242, 7.856], [8.355, 8.876, 6.921], [4.831, 10.38, 6.25], [0.05, 10.174, 6.141], [8.123, 5.755, 10.392], [6.27, 8.581, 8.489], [0.687, 0.964, 6.878], [4.263, 8.954, 10.492], [1.391, 2.495, 10.073], [10.127, 7.461, 5.738], [2.951, 7.836, 10.917], [0.096, 8.623, 8.154], [5.405, 4.219, 6.516], [4.532, 5.177, 10.168], [1.073, 3.748, 7.706], [0.381, 2.865, 8.861], [3.674, 9.359, 5.672], [0.283, 4.14, 13.124], [3.021, 3.514, 5.844], [6.429, 7.625, 10.912], [0.8, 4.905, 5.383], [6.919, 6.197, 11.427], [7.139, 9.278, 13.309], [3.79, 7.024, 13.863], [0.868, 6.426, 5.95], [5.722, 5.104, 11.246], [1.425, 3.586, 6.131], [3.498, 0.993, 8.473], [4.831, 1.484, 5.776], [4.603, 10.494, 7.843], [8.086, 3.328, 11.411], [6.742, 6.724, 6.759], [9.913, 8.779, 6.691], [4.023, 2.496, 8.075], [3.562, 0.858, 10.024], [1.687, 3.696, 12.449], [9.632, 10.193, 13.699], [10.038, 4.942, 11.948], [6.857, 8.356, 7.003], [3.601, 3.846, 10.566], [2.844, 7.219, 12.483], [9.732, 3.82, 9.48], [6.536, 10.22, 10.628], [1.055, 6.288, 7.569], [2.452, 2.905, 11.245], [8.642, 8.892, 13.7], [1.317, 7.613, 8.459], [9.406, 7.906, 16.474], [0.813, 2.128, 5.728], [1.464, 5.18, 16.988], [2.126, 0.716, 7.621], [1.998, 2.188, 14.827], [7.221, 1.477, 13.09], [6.137, 9.443, 6.007], [7.361, 6.172, 12.942], [1.53, 7.605, 10.059], [3.481, 0.018, 11.395], [8.312, 8.46, 15.332], [2.782, 1.507, 12.124], [5.452, 5.758, 7.13], [8.034, 2.878, 12.936], [3.242, 7.932, 6.338], [4.287, 6.706, 6.523], [4.679, 0.138, 12.559], [4.372, 2.923, 6.532], [5.309, 5.519, 8.736], [9.029, 4.494, 10.747], [3.666, 6.502, 10.274], [9.225, 1.14, 18.618], [7.682, 0.651, 17.35], [2.727, 2.881, 21.37], [4.478, 4.295, 21.856], [9.992, 3.017, 19.205], [0.311, 1.099, 14.506], [4.477, 9.543, 21.87], [6.232, 5.407, 21.576], [6.258, 8.551, 19.239], [9.726, 2.878, 21.374], [0.977, 4.293, 21.856], [2.656, 8.334, 19.272], [7.758, 2.38, 16.153], [2.727, 0.155, 21.574], [2.488, 5.088, 18.716], [4.476, 8.169, 23.341], [0.558, 0.266, 18.035], [7.973, 2.92, 23.329], [6.039, 8.838, 15.463], [4.182, 10.067, 15.443], [9.728, 1.627, 22.958], [2.727, 8.129, 21.386], [4.474, 2.923, 23.327], [0.978, 9.541, 21.87], [0.793, 9.44, 19.69], [4.66, 7.984, 16.778], [9.701, 3.983, 17.461], [3.501, 0.962, 14.231], [9.734, 9.105, 17.541], [7.979, 4.293, 21.859], [0.977, 5.727, 23.387], [0.067, 7.258, 15.572], [4.478, 0.484, 23.386], [6.224, 2.883, 21.372], [6.225, 8.131, 21.386], [0.94, 4.289, 19.772], [8.05, 3.847, 19.742], [0.978, 0.483, 23.388], [0.98, 2.922, 23.327], [5.017, 8.029, 13.888], [2.728, 6.874, 22.965], [10.258, 0.769, 16.249], [7.983, 5.727, 23.39], [9.727, 0.15, 21.578], [6.23, 0.156, 21.576], [3.898, 4.596, 17.217], [4.42, 9.28, 19.726], [9.703, 2.793, 13.406], [1.13, 6.924, 19.232], [9.729, 5.405, 21.572], [9.726, 8.127, 21.385], [4.477, 5.728, 23.385], [6.18, 3.311, 19.256], [7.976, 9.541, 21.872], [6.228, 1.631, 22.957], [8.667, 5.138, 15.506], [5.305, 6.041, 17.347], [6.394, 6.721, 18.822], [4.049, 5.48, 14.098], [2.728, 1.632, 22.955], [6.374, 1.53, 18.46], [2.726, 5.408, 21.571], [1.166, 1.96, 18.602], [6.82, 9.308, 17.439], [9.87, 7.9, 19.307], [7.978, 0.482, 23.391], [9.729, 6.874, 22.965], [0.978, 8.169, 23.341], [6.229, 6.876, 22.967], [3.637, 6.726, 18.706], [7.973, 8.167, 23.343], [6.692, 0.312, 15.466], [2.303, 9.414, 11.614], [8.113, 9.057, 19.782], [0.621, 4.796, 14.533], [4.447, 4.216, 19.704], [8.114, 3.999, 16.758], [10.364, 5.428, 16.232], [1.747, 10.239, 14.313], [6.576, 4.355, 17.513], [3.206, 8.794, 16.176], [9.214, 6.751, 17.625], [6.369, 6.496, 15.666], [6.513, 2.003, 14.912], [2.199, 9.373, 17.496], [1.012, 8.292, 13.496], [2.673, 7.607, 14.964], [9.471, 7.805, 12.915], [2.831, 4.219, 15.36], [7.129, 3.708, 14.003], [7.265, 5.521, 14.506], [6.46, 0.03, 12.327]]}, "run_times": ["melt and quench of 2 cells with the learned potential PET-MAD, 64 runs (164 atoms): 3,118 to 6,490 s each on 4 vCPUs (AMD EPYC).", "r²SCAN relaxation in VASP, 128 runs (164 atoms): 824 to 10,440 s each on 16 vCPUs (AMD EPYC, Intel Xeon).", "HSE06 single point in VASP, 4 runs (164 atoms): 1,146 to 2,116 s each on 16 vCPUs (AMD EPYC)."]}